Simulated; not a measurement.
{"formula": "BiIn2Te4", "space_group": "I4/m", "property": "effective masses", "method": {"name": "r²SCAN+rVV10 without spin–orbit coupling or phonons, as the bare bands' conductivity masses, averaged over each edge's carriers at 300 K", "program": "The DFT code and BoltzTraP2 26.3.1", "known_error": "We have no test on magnets, whose masses depend strongly on the functional."}, "notes": ["A carrier's mass is the harmonic mean over directions.", "The distance to the next band is the least at one k-point, among the states within 0.1 eV of the edge.", "The masses are averaged over magnetic domains.", "The moments are held in their order, which a real crystal may have lost at 300 K. Another order, even of nearly the same energy, can halve or double a heavy mass.", "The remaining notes are on the crystal's structure and ground state.", "The ground state's two gaps alone don't show whether spin–orbit coupling has inverted the bands.", "Without spin–orbit coupling, the gap in r²SCAN+rVV10 of a compound of Pb, Bi or Po can be far wider than the real one, as it is in PbTe and Bi₂Te₃.", "With spin–orbit coupling a gap in r²SCAN+rVV10 is usually too narrow, unless the bands are inverted, so it needn't be nearer the real one than the gap without.", "r²SCAN+rVV10 can choose the wrong magnetic order, or give one to a crystal that really has none."], "caution": "Some of these results are doubtful; see the notes after them.", "structure": {"cell": {"a": 8.307, "c": 7.254}, "sites": [["Bi", "2a", 0, 0, 0], ["In", "4d", 0, 0.5, 0.25], ["Te", "8h", 0.1948, 0.327, 0]], "relaxed_in": "r²SCAN+rVV10", "starting_structure": "a calculated one from the Alexandria database"}, "values": {"electron_mass_mₑ": 0.61, "electron_masses_by_direction_mₑ": {"in the ab plane": 0.54, "along c": 0.86}, "electron_density_of_states_mass_mₑ": 0.65, "effective_density_of_conduction_states_at_300_K_per_cm3": 1.3e+19, "distance_to_the_next_conduction_band_of_its_spin_eV": 1.1, "hole_mass_mₑ": 0.61, "hole_masses_by_direction_mₑ": {"in the ab plane": 0.44, "along c": 3.1}, "hole_density_of_states_mass_mₑ": 3.2, "effective_density_of_valence_states_at_300_K_per_cm3": 1.4e+20, "distance_to_the_next_valence_band_of_its_spin_eV": 0.08}, "ground_state": {"method": "r²SCAN+rVV10", "program": "dft", "energy_above_hull_meV_per_atom": 78, "magnetic_order": "antiferromagnetic"}, "notes_on_the_results": {"notes": ["Spin–orbit coupling, which is left out, takes much of r²SCAN+rVV10's gap, so the real masses may be far from these, and even several times lighter.", "The magnetic cell is twice as large as the crystal's primitive cell. That folds the bands, so the next band can be the same one, brought from another wavevector.", "The remaining notes are on the crystal's structure and ground state.", "The crystal lies 78 meV per atom above another structure of this formula, one built by analogy with a form of BiGa₂Se₄, in space group P4/nnc.", "A non-collinear magnetic order, of which none was calculated, is likely to be lower."]}, "run_times": {"this_property": ["r²SCAN+rVV10 single point with band energies, 7 runs (14 atoms, 108 k-points, spin-polarised): from 22 s (bands at 1 k-point) to 1.9 min (bands at 320 k-points) on 16 vCPUs (AMD EPYC), summing to 7.4 min.", "BoltzTraP2, band interpolation and Boltzmann transport (14 atoms, 10 bands, 577 irreducible k-points): 29 s on 4 vCPUs (AMD EPYC).", "Together these used 2.0 vCPU-hours."]}}